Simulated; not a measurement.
{"formula": "Ba2SrMoO6", "space_group": "P2_1/c", "property": "refractive index and optical absorption", "method": {"name": "r²SCAN by independent particles, moved to HSE06's gap, without excitons, local fields, phonons or spin–orbit coupling", "program": "dft", "known_error": "In our tests on 54 crystals with direct gaps over 1.2 eV, it missed the refractive index measured below the gap by 3% on average, while Abbe numbers were about a quarter too high, and absorption near the edge was often only half the measured."}, "notes": ["The onsets share the error of HSE06's gap. In our tests on 25 oxides of early transition metals to which it gave 2 to 4 eV, HSE06 missed the measured gap, mostly an edge of absorption, by 0.4 eV on average, and was usually too wide.", "The remaining notes are on the crystal's structure and ground state.", "The gap in r²SCAN is typically 20 to 30% too narrow, by our tests."], "values": {"refractive_index_at_long_wavelengths": 2.11, "electronic_permittivity": 4.46, "refractive_index_at_589_nm": 2.19, "refractive_index_at_589_nm_by_polarisation": {"along b": 2.18, "at 20° from c": 2.19, "at 15° from a": 2.2}, "birefringence_at_long_wavelengths": 0.012, "birefringence_at_589_nm": 0.013, "abbe_number": 19, "onset_of_direct_absorption_at_1_per_μm_eV": 3.97, "onset_above_band_gap_eV": 0.37, "onset_of_direct_absorption_at_10_per_μm_eV": 4.14, "direct_absorption_at_589_nm_per_μm": 0, "efficiency_of_an_ideal_solar_cell_0.5_μm_thick_by_direct_absorption_percent": 0.1}, "structure": {"cell": {"a": 6.102, "b": 6.048, "c": 10.448, "beta": 125.04}, "sites": [["Ba", "4e", 0.2572, 0.0186, 0.7512], ["Sr", "2a", 0, 0, 0], ["Mo", "2d", 0.5, 0, 0.5], ["O", "4e", 0.2116, 0.0118, 0.2812], ["O", "4e", 0.298, 0.7023, 0.0367], ["O", "4e", 0.343, 0.2446, 0.5393]], "relaxed_in": "r²SCAN", "starting_structure": "a calculated one from the Alexandria database"}, "ground_state": {"method": "r²SCAN", "program": "dft", "energy_above_hull_meV_per_atom": 0, "magnetic_order": "none"}, "notes_on_the_results": {"notes": ["Every transition is moved up by 0.97 eV, which makes the least direct gap 3.69 eV, as in HSE06. The band gap in HSE06 is 3.61 eV, and without phonons nothing is absorbed between the two.", "The transition across r²SCAN's least direct gap, at Γ, is forbidden or nearly so: its Kane energy 2|p|²/m is under 0.01 eV. The first transition at that point whose mean Kane energy is 1 eV or more lies 1.22 eV higher.", "The polarisations' onsets lie close together: their spread, from where one reaches 1 per μm to where all do, is 0.06 eV.", "Up to 11 eV, the mean ε₂, smoothed by 0.1 eV, has peaks of 8.5 at 5.1 eV, 6.4 at 8.5 eV and 5.4 at 9.6 eV."]}, "run_times": {"this_property": ["HSE06 single point with band energies (20 atoms, 32 k-points, bands at 3 k-points): 30 s on 16 vCPUs (AMD EPYC).", "r²SCAN single point with independent-particle optics (20 atoms, 60 k-points, 30-point k-mesh for the optics, 186 bands, k·p interpolation between the k-points): 90 s on 4 vCPUs (AMD EPYC).", "r²SCAN single point with independent-particle optics (20 atoms, 60 k-points, 1 k-point for the optics, 74 empty bands): 34 s on 4 vCPUs (AMD EPYC).", "Together these used 16 vCPU-minutes."]}}